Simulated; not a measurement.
{"property": "capture of carriers at a defect's level", "host": "wurtzite GaN", "formula": "GaN", "space_group": "P6_3mc", "defect": "Sn on a site of Ga next to a vacancy of Ga", "symbol": "Sn_Ga–v_Ga", "level": "(-1/-2)", "series": ["Capture at the levels of Sn_Ga–v_Ga in wurtzite GaN", "Capture at the (-1/-2) level of Sn_Ga in wurtzite GaN, alone and with a neighbouring defect", "Capture at the (-1/-2) level of v_Ga in wurtzite GaN, alone and with a neighbouring defect"], "method": "Every value is calculated by DFT, and not measured, in our plane-wave PAW DFT code. Each is under its method's name: the screened hybrid HSE06; DD-r²SCAN, which is r²SCAN with a share of 1/ε∞ = 0.184 of unscreened exact exchange; the middle-range hybrid HISS; or plain r²SCAN, whose gap is too narrow. The cell has 156 sites, on r²SCAN's lattice, with one mean-value k-point and smooth cutoffs centred on 480 eV (HSE06 and HISS) and 510 eV (DD-r²SCAN and r²SCAN). Each charge's start came from a search of many sites, shapes and spins in r²SCAN and HSE06, on an earlier build. HSE06 relaxed those starts. To find two states that a downhill path joins, one charge's structure is then given the other charge and relaxed. Each method relaxed both states at those spins, and followed each along the line through the minima, with closed shells kept unpolarised. Lower electronic states were searched for at both minima's structures, and not at the other points. The points take a looser SCF tolerance than the default, which moved a test's energy by under 0.2 meV. Where the carrier leaves its orbital on the defect, the difference of the two curves is extended as a straight line. Levels have Kumagai and Oba's correction (Phys. Rev. B 89, 195205), and count from that method's own band edges. The ions beyond the cell are added, as a second vibration that a point charge displaces, to the relaxation energies, Huang–Rhys factors, light, barriers and cross-sections. Cross-sections follow Alkauskas, Yan and Van de Walle (Phys. Rev. B 90, 075202), on each method's anharmonic curves. All take HSE06's electron–phonon coupling with the bands within 26 meV of the edge, uncorrected for the cell's charge, and a point charge's Sommerfeld factor at HSE06's harmonic mean mass. That analysis is by our own code. There is no spin–orbit coupling, dispersion term, vibrational entropy or narrowing of the gap by vibrations.", "lab_check": {"result": "This kind missed most of the marks that were set before it was compared with measurements. Only its levels passed. The figures are HSE06's, mostly for Si, Ge and GaN, and no gate oxide or silicon nitride was checked.", "levels": "Passed in HSE06 and DD-r²SCAN, and missed in the other two. 55 of 57 were found, and missed by 0.13 eV on average (10% of the gap), and by up to 0.67. DD-r²SCAN's missed by 0.13, HISS's by 0.18 and r²SCAN's by 0.28. Differences within a host missed by 0.14 eV, which is 90% of their mean size, though those over 0.2 eV had the right sign in 93% of pairs. The only three in oxides (Ga₂O₃ and ZnO) were all about 0.4 eV too shallow (34 to 71% of their depth). HSE06's gaps of GaN and AlN are 8% too narrow, and the other hybrids' 5 to 16% too wide. Oxides' gaps may be further off.", "relaxation_energies": "Missed. 20 were too large by 0.17 eV on average (53% of the measured mean), as an offset and not a factor, and the other hybrids' were larger still. In GaN about 0.07 eV of that comes from how the measured ones are defined. Changes within a host were good to 28%, and those over 0.1 eV had the right sign in 96% of pairs. Ten phonon energies were 37% too low, largely as they leave out the ions beyond the cell.", "light": "Missed. All 16 energies were too low, by 0.45 eV on average (17%; DD-r²SCAN's missed by 12% and HISS's by 11%) and by up to 1.3 in ZnO, though changes over 0.2 eV within a host all had the right sign. Ten widths in GaN were within 11% on average, but their order was unreliable.", "cross_sections": "Missed badly. 30 of 44 got a value. The 16 that release under three times their relaxation energy were off by a median factor of 10, and by up to 10⁵. The other 14 were off by a median factor of about 6,000, and by up to 10¹⁰ or more, nearly all too low, as were all 7 at attractive centres.", "barriers": "Missed. The cross-sections' own had a value for only 11, which missed by 0.02 eV on average, or as much as their size. Of the 16 classical barriers on the curves, 8 were under 0.1 eV, and the rest were 0.12 to 2.3 eV. So a high barrier or a small cross-section here doesn't show that the real capture is slow."}, "known_error": "A random sample, of 69 levels of 25 defects, was repeated in HSE06 in a cell about twice as large, at one k-point. In gaps over 2 eV the levels moved by 0.3% of the gap on average, the relaxation energies by 1.5% of their mean and the barriers by 5% of theirs. In narrower gaps those were 1.3%, 7% and 27%, the last mostly in a few cases. Cross-sections typically moved under twofold, but at worst by over 10⁵ (in Ge). By the later, fuller set of those repeats, about one in nine distances between the minima, and one in seven Huang–Rhys factors, moved by 10% or more. Searching 26 crossings in all coordinates changed their barriers by about 20% of their mean, and lowered 5 by over 0.1 eV. In a small cell, VASP's HSE06 repeated 172 sums of the two relaxation energies to 0.3% of their mean in the wider gaps, and to 0.5% in the narrower. In one more it ended in another electronic state, and was 55% higher. A barrier that rests on an extended curve is rough. Searching 61 defects again, with three times the random moves, found a lower state at 7 of their 183 stable charges (4%).", "definitions": "Q is the mass-weighted distance along the straight line from the higher charge's minimum (x = 0) to the lower's (x = 1). A charge's relaxation energy is its energy at the other's structure above its own minimum. Its phonon energy is from the cell's curvature along Q about that minimum, and its Huang–Rhys factor counts the phonons in its relaxation. A barrier on the curves is the least classical energy at which the two states meet, with the carrier at its band's edge. Tunnelling or a crossing off the line can make a real activation energy far lower, and a repulsive centre's field adds to it. Marcus's is (released − λ)²/4λ, for the mean relaxation energy λ, where the two are within twofold. A capture is inverted if it releases more than the final charge's relaxation energy. Light's energies are vertical ones, between the level and that band's edge. They're given where they lie in the gap and both charges keep the carrier on the defect, and don't show that it glows. A width is at half height, for a Gaussian. It takes one vibration along the line for all those in the cell, and so is narrower than they would give wherever soft and stiff ones both take part. A cross-section is for direct capture by many phonons alone, into one final structure, and is the coefficient over √(3kT/m), with the density-of-states mass. It leaves out capture through excited or hydrogen-like states, other vibrations, Auger capture and light, so a real one can be far larger. The carrier is taken to be in its band, though many oxides trap holes by themselves. A host's atom between the sites, with an empty site beside it, has sometimes just swung aside by about 1 Å, with its bonds whole. A small v is a vacancy.", "notes_with_values_in_HSE06_unless_they_name_another_method": ["Some of these results are doubtful; see the notes after them."], "band_gap_eV": {"HSE06": 3.21, "DD-r²SCAN": 3.69, "HISS": 4.06, "r²SCAN": 2.36}, "level_above_valence_band_eV": {"HSE06": 1.91, "DD-r²SCAN": 2.21, "HISS": 2.36, "r²SCAN": 1.43}, "distance_between_the_minima_u½Å": {"HSE06": 1.65, "DD-r²SCAN": 1.66, "HISS": 1.69, "r²SCAN": 1.42}, "longest_move_of_an_atom_Å": {"HSE06": 0.1, "DD-r²SCAN": 0.11, "HISS": 0.11, "r²SCAN": 0.09}, "part_of_each_relaxation_energy_from_ions_beyond_the_cell_eV": 0.14, "states": [{"charge": -1, "net_spin_μB": 1, "structure_in_HSE06": "One Sn lies on a 4-fold site of Ga, with 4 N at 1.96 to 2.11 Å. A 4-fold site of Ga is empty, 3.04 Å from the Sn.", "relaxation_energy_eV": {"HSE06": 0.55, "DD-r²SCAN": 0.61, "HISS": 0.7, "r²SCAN": 0.37}, "phonon_energy_meV": {"HSE06": 37, "DD-r²SCAN": 38, "HISS": 40, "r²SCAN": 33}, "Huang_Rhys_factor": {"HSE06": 13.0, "DD-r²SCAN": 14.0, "HISS": 16.0, "r²SCAN": 8.5}}, {"charge": -2, "net_spin_μB": 0, "structure_in_HSE06": "One Sn lies on a 4-fold site of Ga, with 4 N at 1.95 to 2.12 Å. A 4-fold site of Ga is empty, 3.04 Å from the Sn.", "relaxation_energy_eV": {"HSE06": 0.65, "DD-r²SCAN": 0.68, "HISS": 0.74, "r²SCAN": 0.52}, "phonon_energy_meV": {"HSE06": 41, "DD-r²SCAN": 42, "HISS": 43, "r²SCAN": 40}, "Huang_Rhys_factor": {"HSE06": 14.0, "DD-r²SCAN": 14.0, "HISS": 15.0, "r²SCAN": 11.0}}], "electron_capture": {"reaction": "Sn_Ga–v_Ga(-1) + e⁻ → Sn_Ga–v_Ga(-2)", "centre": "repulsive", "energy_released_eV": {"HSE06": 1.3, "DD-r²SCAN": 1.48, "HISS": 1.7, "r²SCAN": 0.93}, "barrier_on_the_curves_eV": {"r²SCAN": 0.07}, "Marcus's_barrier_eV": {"HSE06": 0.2, "DD-r²SCAN": 0.27, "HISS": 0.33, "r²SCAN": 0.13}, "emitted_light_eV": {"HSE06": 0.64, "DD-r²SCAN": 0.8, "HISS": 0.96, "r²SCAN": 0.42}, "its_width_at_0_K_eV": {"HSE06": 0.43, "DD-r²SCAN": 0.44, "HISS": 0.46}, "absorbed_light_that_frees_the_carrier_eV": {"HSE06": 1.85, "DD-r²SCAN": 2.09, "HISS": 2.41, "r²SCAN": 1.31}, "direct_multiphonon_cross_section_at_300_K_cm²": {"HSE06": 1.7e-20, "DD-r²SCAN": 4.1e-21, "HISS": 8.8e-22, "r²SCAN": 7e-20}, "its_range_among_the_hybrids_in_decades": 1.3, "in_HSE06": {"coupling_eV_per_u½Å": 0.0064, "coupling_taken_at": "Sn_Ga–v_Ga(-1)", "Sommerfeld_factor_at_300_K": 0.034, "coefficient_at_300_K_cm³_per_s": 4.4e-13, "cross_section_cm²": {"150 K": 2.5e-21, "450 K": 5.5e-20}, "its_activation_energy_near_300_K_eV": 0.08}}, "hole_capture": {"reaction": "Sn_Ga–v_Ga(-2) + h⁺ → Sn_Ga–v_Ga(-1)", "centre": "attractive", "energy_released_eV": {"HSE06": 1.91, "DD-r²SCAN": 2.21, "HISS": 2.36, "r²SCAN": 1.43}, "barrier_rests_on_an_extended_curve_in": "HSE06, DD-r²SCAN, HISS and r²SCAN", "barrier_on_the_curves_eV": {"HSE06": "0.8 to 1.6, by where the extension begins"}, "Marcus's_barrier_eV": {"HSE06": 0.71, "DD-r²SCAN": 0.95, "HISS": 0.92, "r²SCAN": 0.54}, "emitted_light_eV": {"HSE06": 1.36, "DD-r²SCAN": 1.6, "HISS": 1.65, "r²SCAN": 1.06}, "its_width_at_0_K_eV": {"DD-r²SCAN": 0.39, "HISS": 0.44, "r²SCAN": 0.31}, "absorbed_light_that_frees_the_carrier_eV": {"HSE06": 2.57, "DD-r²SCAN": 2.89, "HISS": 3.1, "r²SCAN": 1.95}, "doubts_on_the_cross_section": "An attractive centre often captures much faster through its hydrogen-like states.", "direct_multiphonon_cross_section_at_300_K_cm²": {"DD-r²SCAN": 5.1e-22, "HISS": 3.1e-21, "r²SCAN": 5.3e-19}, "its_range_among_the_hybrids_in_decades": 0.8, "in_HSE06": {"coupling_eV_per_u½Å": 0.051, "coupling_taken_at": "Sn_Ga–v_Ga(-1)", "Sommerfeld_factor_at_300_K": 23.0}}, "agreement_between_methods": {"the_level_lies": {"in the gap's upper half": "HSE06, DD-r²SCAN, HISS and r²SCAN"}, "the_lower_barrier_on_the_curves_is": {"the electron's": "DD-r²SCAN, HISS and r²SCAN"}, "the_electron's_capture_is": {"inverted": "HSE06, DD-r²SCAN, HISS and r²SCAN"}, "the_hole's_capture_is": {"inverted": "HSE06, DD-r²SCAN, HISS and r²SCAN"}, "range_of_λ_among_the_hybrids_as_percent_of_its_mean": 18}, "atoms_in_HSE06": {"orbital_that_takes_the_carrier": "By Löwdin's projections at x = 0.5 and one k-point, which can make like atoms differ, it has 70% on N7 (mostly p), and 3% on the half of the atoms that is furthest from the defect.", "bonds_and_near_distances_that_change_most_Å_from_-1_to_-2": ["Ga1–N7 1.932 → 1.848", "Ga2–N7 1.919 → 1.838", "N7–Ga3 1.921 → 1.840", "N1–N4 3.360 → 3.420", "N1–N5 3.454 → 3.508", "N5–N4 3.472 → 3.521", "N8–Ga1 1.916 → 1.957", "Ga3–N10 1.962 → 1.997", "Ga2–N9 1.929 → 1.964"], "shortest_distances_between_a_vacancy's_neighbours_Å": ["N–N 3.36 → 3.42 (3.18 in the perfect crystal)", "N–N 3.44 → 3.42 (3.18 in the perfect crystal)", "N–N 3.45 → 3.51 (3.18 in the perfect crystal)", "N–N 3.47 → 3.52 (3.18 in the perfect crystal)", "N–N 3.53 → 3.52 (3.18 in the perfect crystal)", "N–N 3.55 → 3.53 (3.18 in the perfect crystal)"], "columns": "atom | place at x = 0, in Å from the defect's middle | move to x = 1, in Å | moments at x = 0 and 1, in μB | Bader charges likewise", "nearest_atoms": ["Sn1 | 0.76 -0.45 1.24 | 0.01 0.00 0.00 | 0.00 0.00 | 2.08 2.08", "N1 | -0.90 0.50 0.82 | 0.01 0.01 0.05 | 0.01 0.00 | -1.61 -1.62", "N2 | 2.50 0.49 0.68 | 0.01 0.00 0.00 | 0.00 0.00 | -1.67 -1.68", "N3 | 0.83 -2.42 0.69 | 0.00 0.00 0.00 | 0.00 0.00 | -1.67 -1.68", "N4 | -0.78 2.43 -1.92 | 0.02 0.04 -0.01 | 0.02 0.00 | -1.65 -1.66", "N5 | 0.96 -0.57 -1.88 | 0.04 0.00 0.00 | 0.01 0.00 | -1.66 -1.67", "N6 | 0.83 -0.48 3.35 | 0.00 0.00 0.00 | 0.00 0.00 | -1.69 -1.69", "N7 | -2.59 -0.60 -1.96 | 0.06 0.03 0.03 | 0.75 0.00 | -1.21 -1.66", "Ga1 | -2.33 -0.46 -3.87 | -0.01 -0.01 0.10 | 0.03 0.00 | 1.70 1.68", "Ga2 | -2.33 -2.35 -1.21 | -0.02 0.08 -0.04 | 0.03 0.00 | 1.70 1.69", "Ga3 | -3.98 0.49 -1.21 | 0.06 -0.06 -0.04 | 0.03 0.00 | 1.70 1.69", "N8 | -0.75 0.45 -4.47 | -0.01 -0.01 0.00 | 0.01 0.00 | -1.67 -1.68", "N9 | -0.76 -3.25 -1.88 | -0.01 0.00 0.00 | 0.00 0.00 | -1.69 -1.69", "N10 | -5.55 -0.47 -1.88 | -0.04 0.00 0.00 | 0.03 0.00 | -1.68 -1.69"]}, "curves_in_HSE06": {"columns": "x | Q in u½Å | the cell's energy in eV above its own minimum, of Sn_Ga–v_Ga(-1) | of Sn_Ga–v_Ga(-2). Brackets mark a point that the curve leaves out, as one charge's electrons are changing their state there or before it, and a dash one that wasn't obtained.", "points": ["-2.50 | -4.12 | 2.585 | 5.357", "-1.81 | -2.98 | 1.389 | 3.616", "-1.17 | -1.93 | 0.593 | 2.246", "-0.56 | -0.93 | 0.139 | 1.208", "0.00 | 0.00 | 0.000 | 0.511", "0.25 | 0.41 | 0.028 | 0.292", "0.50 | 0.82 | 0.111 | 0.131", "0.75 | 1.24 | 0.245 | 0.033", "1.00 | 1.65 | (0.409) | 0.000", "1.51 | 2.49 | (0.653) | 0.146", "2.03 | 3.35 | – | 0.610", "2.55 | 4.21 | – | 1.409", "3.09 | 5.09 | – | 2.610"]}, "host_crystal": {"primitive_cell_Å": ["3.1839 0.0000 0.0000", "-1.5920 2.7574 0.0000", "0.0000 0.0000 5.1846"], "supercell_matrix": [[3, -1, 1], [-2, -3, 2], [1, -2, -2]], "nearest_image_Å": 12.6, "means_over_directions_in_r²SCAN": {"optical_permittivity": 5.43, "static_permittivity": 9.95, "mean_longitudinal_optical_phonon_meV": 91}, "masses_of_one_band_and_valley_in_HSE06": {"electron": {"density_of_states": 0.2, "harmonic_mean": 0.2}, "hole": {"density_of_states": 1.4, "harmonic_mean": 0.51}}}, "notes_on_the_results": {"notes_with_values_in_HSE06_unless_they_name_another_method": ["In HSE06 the range of the hole's barrier includes an extension from a point at which two orbitals seem to mix, which tends to be too high.", "In HSE06 the carrier changes its orbital on the defect between the minima. The curves keep to one orbital, so barriers beyond that change are less sure."]}, "run_times": ["HSE06 relaxation and search for lower electronic states in our DFT code, 3 runs (155 atoms): 19 to 22 s each on one H100.", "HSE06 in our DFT code: both charges' relaxations, the points of both curves, and the searches for lower electronic states (155 atoms): 166 s on one H100.", "HSE06 relaxation of the perfect supercell, and band edges in the primitive cell, in our DFT code (156 atoms): 19 s on one H200.", "HSE06 electron–phonon couplings with the band edges in our DFT code (155 atoms): 128 s on one H100.", "DD-r²SCAN in our DFT code: both charges' relaxations, the points of both curves, and the searches for lower electronic states (155 atoms): 192 s on one H100.", "DD-r²SCAN relaxation of the perfect supercell, and band edges in the primitive cell, in our DFT code (156 atoms): 17 s on one H200.", "HISS in our DFT code: both charges' relaxations, the points of both curves, and the searches for lower electronic states (155 atoms): 195 s on one H100.", "HISS relaxation of the perfect supercell, and band edges in the primitive cell, in our DFT code (156 atoms): 28 s on one H200.", "r²SCAN in our DFT code: both charges' relaxations, the points of both curves, and the searches for lower electronic states (155 atoms): 1,283 s on 32 vCPUs (AMD EPYC 9755).", "r²SCAN relaxation of the perfect supercell, and band edges in the primitive cell, in our DFT code (156 atoms): 12 s on one H200."]}